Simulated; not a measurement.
{"formula": "Ca2AuSi3", "space_group": "Fmmm", "property": "Mössbauer parameters", "of": {"nucleus": "197Au"}, "method": {"name": "r²SCAN", "program": "dft", "known_error": "Those of linear gold(I) were 11 to 38% too small, and those of square-planar gold(III) up to 1.9 mm/s off, most of all where the measured one is near zero."}, "notes": ["Spin–orbit coupling is left out, which can move the gradients at and beside Au. In our tests it moved some heavy elements' by next to nothing, and Bi's in Bi₂Se₃ by over half.", "The line was fitted to shifts from −1.47 to +2.45 mm/s, so one outside that range may be further off."], "structure": {"cell": {"a": 8.216, "b": 8.71, "c": 14.238}, "sites": [["Ca", "8f", 0.25, 0.25, 0.25], ["Ca", "8h", 0, 0.2488, 0], ["Au", "8i", 0, 0, 0.3335], ["Si", "8i", 0, 0, 0.1635], ["Si", "16n", 0.2457, 0, 0.0816]], "relaxed_in": "r²SCAN", "starting_structure": "a calculated one from the Open Quantum Materials Database"}, "values": {"sites": {"Au": {"isomer_shift_mm_per_s": null, "quadrupole_splitting_mm_per_s": 4.03, "Vzz_1e21_V_per_m2": 38.0, "asymmetry": 0.03, "Vzz_axis": "along b"}}}, "ground_state": {"method": "r²SCAN", "program": "dft", "energy_above_hull_meV_per_atom": 0, "magnetic_order": "none"}, "notes_on_the_results": {"notes": ["The parameters are for atoms at rest. Velocities are for the γ ray of 77.3 keV. The splitting has the sign of eQVzz, for the ground level's tabulated quadrupole moment Q of +547 mb (Stone, IAEA, INDC(NDS)-0833, 2021).", "At Au the isomer shift comes out as +4.16 mm/s.", "By Löwdin's projections in the DFT code, Au's d orbitals hold 9.57 electrons, and dxy + dx²−y² − (dxz + dyz)/2 − dz² is −0.09, with z along the axis of Vzz. These counts move charge from anions to cations, so they compare only between sites with like neighbours, and to about 0.03 electron. A positive imbalance makes Vzz more positive, but uneven p orbitals, which aren't counted, often outweigh it.", "The isomer shift is against a source in Pt, from the density at the nucleus by a straight line that is fitted to the measured shifts of 12 sites. It misses those by nearly a fifth of their range, so the shift isn't given as a value."]}, "run_times": {"this_property": ["r²SCAN single point with electric field gradients (12 atoms, 864 k-points): 2.6 min on 4 vCPUs (Intel Xeon).", "r²SCAN single point with electric field gradients on a coarser k-mesh as a check (12 atoms, 360 k-points): 35 s on 4 vCPUs (Intel Xeon).", "r²SCAN single point (12 atoms, 360 k-points): 10 s on 16 vCPUs (AMD EPYC).", "Together these used 15 vCPU-minutes."]}}